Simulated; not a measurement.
{"material": "amorphous SiO₂/largely crystalline HfO₂ with an oxide layer of 75% Ra and 25% Dy", "family": "dipole layers between amorphous silica and largely crystalline hafnia", "design": {"dopant": "Ra", "codopant": "Dy", "share": 25}, "added_cations_1e14_per_cm2": {"Dy": 1.81, "Ra": 5.44}, "method": "Learned potentials made this structure. NEP89 quenched the two films, and PET-MAD relaxed them, and then, with every mass set to 25 u, melted the middle of the stack at 5000 K, held it at 3200 K for 4.5 ps, cooled it to 1400 K in 9 ps and then to 100 K, and relaxed it. r²SCAN in our DFT code at 500 eV (PAW, Γ point, dipole correction) then relaxed it for up to 12 steps, towards 0.12 eV/Å. Atoms tagged 0 stayed where the potentials put them, and those tagged 2 moved as one body. The undoped stacks' and crystalline oxides' values were calculated beforehand in our DFT code, with the same PAW files. A threshold shift is the vacuum step of a blank, which is the same stack with a layer of HfO₂, less this stack's. The learned potential is poor for open 4f shells, so it melted Y in place of Dy, and only the DFT relaxation tells the two apart. There Dy is trivalent, with its 4f electrons held in the core, so their levels are left out of the gap.", "check_against_measurements": "This method missed its check: for six elements, differences between mean shifts were 0.32 V off, where 0.25 was allowed and predicting no change gives 0.44. That supports a large change's direction, and not its size. The other quantities are unchecked. Measured with Dy alone, in other stacks: about −0.25 V from a 1 nm cap, of which an unknown share reached the interface (Van Elshocht et al., Journal of Vacuum Science and Technology B 27, 209, 2009). No measured shift was compared for Ra.", "limits": "There is no silicon channel, gate metal or fixed charge, and the layer was put at the interface by hand. The potentials have no explicit long-range electrostatics. PET-MAD's energies favour large dipoles more than r²SCAN's do, so it probably exaggerates differences between layers. The slab's free faces can set its gap. The melt's height is fixed by an assumed volume for each oxide, which the added thickness mostly repeats.", "note": "This is one small glass. Its step scatters from glass to glass by 0.6 to 1.2 V, depending on the layer, so only the mean of many is a prediction. A state's shares are as our DFT code divides it among the atoms, and another division would give other shares.", "caution": "Some of these results are doubtful; see the notes after them.", "zero_of_the_shifts": "The blank only adds HfO₂ to HfO₂, which should shift nothing, yet its vacuum step lies 0.26 ± 0.05 V from that of the stack with no layer, for an unknown cause. So the zero of these shifts is unsure by about that much, and those from the blank were mostly more negative than the measured ones.", "threshold_shift_of_all_cells_V": {"mean": -1.025, "standard_error": 0.08, "cells": 124, "mean_from_the_stack_with_no_layer": -0.768}, "r2SCAN": {"vacuum_step_hafnia_less_silica_eV": 0.577, "slab_gap_eV": 3.748, "highest_filled_state_shares": {"O": 0.95, "Si": 0.0, "Hf": 0.04, "Ra": 0.01, "Dy": 0.0}, "lowest_empty_state_shares": {"O": 0.64, "Si": 0.12, "Hf": 0.08, "Ra": 0.15, "Dy": 0.01}, "threshold_shift_V": -1.031, "largest_force_left_eV_per_angstrom": 0.101, "dopants": {"Dy": {"effective_coordination_number": 5.39, "oxygen_bond_angstrom": 2.261, "share_of_its_oxygens_on_Si": 0.38, "share_of_its_oxygens_on_Hf": 0.85}, "Ra": {"effective_coordination_number": 6.06, "oxygen_bond_angstrom": 2.789, "share_of_its_oxygens_on_Si": 0.27, "share_of_its_oxygens_on_Hf": 0.77}}, "Si_O_Si_bridges": 43, "oxygens_on_one_Si": 10, "O_O_bonds": 0}, "structure_from_the_learned_potentials": {"cell_angstrom": [10.5, 10.5, 30.0], "elements": "O O Si Si Si O O O Si O O Si O O Si O Si O Si Si O O O O O Si O Si O O O O Si O Si Si O O Si O O O O Si O O O O O O Si O O Si O O O O O O Si O Si O Si Si O O O Si Si O O O O O O O Hf O O Hf O Hf O Hf Hf O Hf O Hf Hf O O Hf O O O Hf O O O O O O Hf O O Hf O O Hf O O Hf O Hf O Hf O Hf Hf Hf O Hf O Hf O O O Hf O O O O O O O O O Hf O O Hf Ra O O Dy Ra Ra O O O Ra Ra O O Dy O Ra O", "tags": "11100011100110011011101000011110000000100010011110101111001111101011100022111121112122111221121122212221122111211111211112212211121212112211111211111111111111111", "positions_angstrom": [[2.694, 7.495, 15.284], [10.386, 8.316, 11.33], [0.654, 5.745, 10.954], [5.177, 0.056, 6.836], [10.236, 8.836, 7.222], [8.065, 0.122, 8.536], [3.364, 3.933, 12.042], [3.591, 10.132, 10.218], [6.224, 1.163, 12.233], [1.141, 4.42, 7.616], [4.697, 5.555, 5.656], [2.583, 3.655, 10.61], [9.221, 9.326, 13.536], [2.021, 5.082, 5.251], [1.091, 3.98, 6.05], [1.332, 6.273, 12.292], [4.314, 7.054, 15.344], [6.965, 6.523, 6.799], [10.321, 9.641, 10.36], [6.174, 3.783, 9.2], [1.098, 6.295, 9.482], [5.476, 10.496, 8.399], [8.183, 6.871, 9.17], [4.266, 1.364, 6.437], [8.49, 2.088, 6.807], [3.159, 6.142, 5.782], [2.283, 10.496, 5.466], [6.68, 0.81, 9.118], [1.03, 4.114, 10.912], [2.708, 2.101, 10.298], [7.451, 4.443, 9.99], [9.384, 10.019, 6.426], [2.674, 8.983, 5.98], [4.204, 9.258, 6.557], [2.622, 1.268, 6.45], [8.585, 3.684, 6.463], [8.774, 4.814, 7.643], [2.877, 6.382, 7.369], [2.431, 0.654, 9.624], [6.706, 0.15, 6.23], [2.934, 7.616, 5.098], [1.292, 8.655, 6.811], [5.07, 8.175, 11.575], [8.154, 0.487, 6.957], [1.854, 2.555, 5.871], [9.198, 0.026, 11.204], [3.056, 4.617, 9.398], [4.57, 7.178, 13.764], [6.582, 2.356, 8.607], [9.471, 7.399, 7.03], [5.002, 3.946, 12.002], [7.084, 4.106, 5.872], [7.198, 6.792, 11.414], [9.089, 0.342, 12.838], [6.599, 0.929, 10.699], [7.039, 7.563, 13.633], [10.009, 3.853, 5.616], [5.543, 4.683, 8.019], [2.997, 8.169, 21.147], [9.475, 5.769, 11.186], [8.026, 5.864, 10.391], [5.609, 5.333, 12.518], [4.072, 9.487, 11.666], [2.164, 1.002, 8.009], [5.776, 7.054, 12.646], [2.068, 5.464, 8.432], [7.516, 0.819, 13.129], [5.161, 3.604, 10.426], [5.746, 2.67, 12.728], [8.352, 6.4, 7.662], [6.032, 5.204, 6.546], [10.206, 9.215, 8.803], [9.302, 3.34, 23.258], [1.797, 10.2, 22.639], [5.463, 0.046, 17.565], [0.35, 8.672, 15.649], [0.544, 3.061, 16.462], [2.234, 3.712, 18.686], [3.239, 8.6, 23.088], [10.01, 6.792, 17.112], [7.839, 4.323, 21.463], [1.425, 7.344, 16.88], [9.881, 8.684, 24.902], [5.919, 3.8, 22.011], [1.827, 1.605, 24.564], [3.008, 1.564, 22.901], [8.872, 6.814, 18.878], [5.035, 5.763, 21.888], [8.784, 7.608, 12.544], [4.056, 3.382, 23.054], [8.614, 1.421, 23.053], [9.268, 9.871, 20.335], [7.238, 6.245, 19.756], [6.738, 4.756, 23.798], [5.891, 10.498, 22.094], [2.421, 0.88, 17.019], [9.693, 7.034, 23.017], [7.14, 7.747, 24.829], [5.864, 6.62, 23.877], [8.262, 8.836, 18.76], [9.808, 10.175, 22.762], [1.432, 3.556, 22.764], [1.908, 8.652, 24.718], [6.544, 1.968, 22.58], [8.741, 4.67, 18.0], [0.554, 6.926, 24.478], [1.651, 6.816, 22.779], [2.572, 1.872, 20.968], [6.145, 7.48, 20.868], [2.438, 5.214, 20.988], [1.82, 5.031, 24.787], [0.253, 4.469, 17.875], [10.421, 3.011, 19.427], [10.061, 7.962, 20.442], [6.471, 8.802, 17.538], [2.052, 7.582, 18.735], [8.647, 5.244, 23.019], [7.841, 9.499, 16.091], [1.502, 3.441, 20.533], [8.704, 1.275, 21.006], [1.356, 7.035, 20.64], [2.951, 5.176, 23.078], [0.439, 3.388, 24.458], [7.348, 9.137, 21.233], [8.31, 8.543, 23.424], [9.823, 1.423, 24.746], [8.887, 7.912, 15.65], [3.049, 2.689, 14.895], [7.5, 1.984, 18.071], [7.307, 10.337, 23.422], [5.668, 1.724, 18.657], [9.844, 5.214, 24.799], [0.144, 5.67, 19.608], [5.324, 8.392, 22.64], [7.392, 6.868, 22.457], [0.117, 10.474, 19.133], [3.869, 6.767, 24.139], [4.235, 0.024, 23.326], [4.653, 2.914, 17.402], [5.371, 8.116, 19.156], [2.674, 2.77, 16.783], [5.22, 0.628, 20.341], [5.837, 3.35, 20.026], [0.615, 10.273, 24.352], [6.932, 4.392, 15.876], [1.107, 0.107, 10.343], [10.104, 1.357, 13.488], [8.284, 3.2, 19.698], [9.873, 0.716, 16.782], [4.3, 5.49, 18.716], [7.522, 6.998, 16.923], [4.975, 8.25, 16.22], [1.743, 5.421, 16.799], [2.782, 10.178, 19.357], [4.198, 0.175, 15.151], [9.611, 6.726, 14.045], [2.819, 9.303, 12.659], [1.324, 8.078, 13.507], [4.703, 5.652, 16.009], [0.958, 3.601, 13.804], [4.968, 0.165, 12.465]]}, "structure_after_r2SCAN": {"cell_angstrom": [10.5, 10.5, 30.0], "elements": "O O Si Si Si O O O Si O O Si O O Si O Si O Si Si O O O O O Si O Si O O O O Si O Si Si O O Si O O O O Si O O O O O O Si O O Si O O O O O O Si O Si O Si Si O O O Si Si O O O O O O O Hf O O Hf O Hf O Hf Hf O Hf O Hf Hf O O Hf O O O Hf O O O O O O Hf O O Hf O O Hf O O Hf O Hf O Hf O Hf Hf Hf O Hf O Hf O O O Hf O O O O O O O O O Hf O O Hf Ra O O Dy Ra Ra O O O Ra Ra O O Dy O Ra O", "tags": "11100011100110011011101000011110000000100010011110101111001111101011100022111121112122111221121122212221122111211111211112212211121212112211111211111111111111111", "positions_angstrom": [[2.392, 7.665, 15.297], [10.282, 8.359, 11.323], [0.613, 5.786, 10.944], [5.177, 0.056, 6.836], [10.236, 8.836, 7.222], [8.065, 0.122, 8.536], [3.286, 3.937, 12.032], [3.492, 10.089, 10.241], [6.068, 1.117, 12.243], [1.141, 4.42, 7.616], [4.697, 5.555, 5.656], [2.506, 3.661, 10.623], [9.065, 9.338, 13.454], [2.021, 5.082, 5.251], [1.091, 3.98, 6.05], [1.25, 6.34, 12.285], [3.989, 7.164, 15.39], [6.965, 6.523, 6.799], [10.24, 9.68, 10.363], [6.163, 3.78, 9.216], [1.097, 6.314, 9.462], [5.476, 10.496, 8.399], [8.135, 6.876, 9.154], [4.266, 1.364, 6.437], [8.49, 2.088, 6.807], [3.159, 6.142, 5.782], [2.283, 10.496, 5.466], [6.669, 0.808, 9.137], [0.963, 4.146, 10.896], [2.681, 2.114, 10.281], [7.461, 4.428, 9.961], [9.384, 10.019, 6.426], [2.674, 8.983, 5.98], [4.204, 9.258, 6.557], [2.622, 1.268, 6.45], [8.585, 3.684, 6.463], [8.774, 4.814, 7.643], [2.877, 6.382, 7.369], [2.375, 0.658, 9.65], [6.706, 0.15, 6.23], [2.934, 7.616, 5.098], [1.292, 8.655, 6.811], [4.914, 8.121, 11.648], [8.154, 0.487, 6.957], [1.854, 2.555, 5.871], [9.085, 0.067, 11.145], [3.027, 4.597, 9.395], [4.356, 7.025, 13.824], [6.575, 2.351, 8.615], [9.471, 7.399, 7.03], [4.915, 3.931, 12.006], [7.084, 4.106, 5.872], [7.1, 6.756, 11.39], [8.954, 0.355, 12.796], [6.456, 0.896, 10.699], [6.887, 7.537, 13.658], [10.009, 3.853, 5.616], [5.543, 4.683, 8.019], [2.442, 8.236, 21.165], [9.436, 5.8, 11.142], [7.973, 5.87, 10.386], [5.537, 5.3, 12.546], [3.925, 9.445, 11.724], [2.164, 1.002, 8.009], [5.579, 7.008, 12.748], [2.068, 5.464, 8.432], [7.38, 0.788, 13.087], [5.146, 3.627, 10.428], [5.59, 2.621, 12.723], [8.352, 6.4, 7.662], [6.032, 5.204, 6.546], [10.206, 9.215, 8.803], [8.717, 3.411, 23.27], [1.212, 10.271, 22.651], [5.036, 0.137, 17.533], [-0.056, 8.644, 15.661], [-0.02, 3.151, 16.464], [1.648, 3.858, 18.678], [2.654, 8.672, 23.1], [9.599, 6.782, 17.162], [7.27, 4.39, 21.484], [1.023, 7.314, 16.839], [9.296, 8.755, 24.914], [5.353, 3.865, 22.046], [1.242, 1.676, 24.576], [2.423, 1.635, 22.913], [8.369, 6.891, 18.898], [4.477, 5.829, 21.883], [8.632, 7.617, 12.514], [3.471, 3.453, 23.066], [8.029, 1.492, 23.065], [8.758, 9.938, 20.386], [6.754, 6.356, 19.814], [6.153, 4.828, 23.81], [5.312, 10.564, 22.118], [1.882, 0.981, 17.015], [9.108, 7.105, 23.029], [6.555, 7.818, 24.841], [5.279, 6.692, 23.889], [7.784, 8.958, 18.782], [9.222, 10.246, 22.775], [0.847, 3.627, 22.776], [1.323, 8.723, 24.73], [5.956, 2.034, 22.618], [8.201, 4.76, 18.044], [-0.031, 6.998, 24.49], [1.066, 6.887, 22.791], [2.016, 1.953, 20.965], [5.588, 7.568, 20.869], [1.887, 5.268, 21.008], [1.235, 5.102, 24.799], [-0.285, 4.562, 17.85], [9.872, 3.062, 19.399], [9.543, 8.023, 20.473], [6.042, 8.903, 17.53], [1.541, 7.537, 18.721], [8.062, 5.315, 23.031], [7.537, 9.501, 16.072], [0.928, 3.507, 20.523], [8.111, 1.349, 21.019], [0.822, 7.073, 20.641], [2.366, 5.248, 23.09], [-0.146, 3.46, 24.47], [6.785, 9.196, 21.258], [7.725, 8.614, 23.436], [9.238, 1.495, 24.758], [8.454, 7.878, 15.639], [2.591, 2.829, 14.936], [6.92, 2.174, 18.042], [6.722, 10.408, 23.434], [5.13, 1.791, 18.677], [9.258, 5.286, 24.811], [-0.431, 5.686, 19.689], [4.739, 8.463, 22.652], [6.804, 6.946, 22.482], [-0.362, 10.538, 19.257], [3.284, 6.838, 24.151], [3.65, 0.096, 23.338], [4.091, 2.985, 17.473], [4.899, 8.165, 19.086], [2.116, 2.872, 16.8], [4.685, 0.661, 20.345], [5.287, 3.396, 20.069], [0.03, 10.345, 24.364], [6.323, 4.337, 16.186], [1.008, 0.178, 10.329], [9.947, 1.384, 13.44], [7.759, 3.277, 19.717], [9.496, 0.724, 16.831], [3.784, 5.49, 18.883], [7.12, 7.07, 16.976], [4.743, 8.437, 16.024], [1.243, 5.412, 16.621], [2.294, 10.199, 19.35], [3.677, 0.307, 15.141], [9.462, 6.74, 13.983], [2.644, 9.281, 12.673], [1.042, 8.143, 13.54], [4.221, 5.847, 16.244], [0.548, 3.801, 13.822], [4.827, 0.116, 12.507]]}, "notes_on_the_results": {"known_limit": "Where our DFT code holds a lanthanide's 4f shell in the core, it uses pslibrary's PAW files with an added f projector. That projector was set by agreement with VASP, so a repeat in VASP isn't wholly independent. "}, "run_times": ["melt and quench of 2 cells with the learned potential PET-MAD, 64 runs (161 atoms): 2,037 to 5,938 s each on 4 vCPUs (AMD EPYC, Intel Xeon).", "r²SCAN relaxation in our DFT code, 127 runs (161 atoms): 320 to 2,757 s each on 16 vCPUs (AMD EPYC, Intel Xeon).", "HSE06 single point in our DFT code, 4 runs (161 atoms): 553 to 1,303 s each on 16 vCPUs (AMD EPYC, Intel Xeon)."]}